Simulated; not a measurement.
{"subject": "Diffusion of Ni along the Σ3 (111)[1-10] symmetric tilt boundary of Mo (bcc)", "series": ["Solutes and the host's own atoms diffusing along the Σ3 (111)[1-10] symmetric tilt boundary of Mo (bcc), in which the moving element changes", "Diffusion of Ni along grain boundaries of Mo (bcc), in which the boundary changes", "Diffusion of Ni along the Σ3 (111)[1-10] symmetric tilt boundary of metals, in which the host changes"], "method": "Plane-wave PAW r²SCAN, at a cutoff of 480 eV, with no spin–orbit coupling, zero-point energy, tunnelling or entropy. The periodic cell has 120 sites and one defect, 8.9 Å from its images. Its size is fixed, as are the atoms at its second boundary, 13.9 Å away. The perfect crystal's cell has 128 sites, and meshes that are about as dense. A learned potential proposed the defect's forms and the hops between them, some of several atoms at once, within about 4.5 Å of the boundary. An optimiser of ours then relaxed on r²SCAN's forces the forms that might be lowest, and the forms and saddles of the lowest routes, aiming at 0.03 eV/Å, on 6 k-points and with a Gaussian smearing of 0.25 eV. Hops in which atoms pass from site to site in a ring round the cell were left out. Each relaxed hop was traced from end to end, in steps that move no atom by more than about 1 Å, so a short one may have no points but its ends and its top. No frequencies were calculated. Each energy is a single point on 30 k-points, with a search for lower electronic states, extrapolated from a smearing of 0.15 eV. There the program solves a few k-points and interpolates to the rest, and the search's trials take a coarser mesh. The other methods are such single points on r²SCAN's deciding structures, on 30 k-points, scaled to their own volume of Mo: PBEsol (360 eV, lengths × 0.9932) and RPBE (360 eV, lengths × 1.008). Lengths, charges and moments are r²SCAN's. A route is a chain of hops that carries Ni on without end, at least partly along the named direction, and its migration barrier is its highest point over that defect's lowest form. A guest and its vacancy or extra atom travel together, within about half the cell's width, so routes on which they part are left out. Each activation energy counts from the lowest state in its own cell, so where the boundary binds the mover it can have a higher one than the crystal and still carry more. An activation energy adds the cost of forming that defect from the lowest state of Ni in the same cell, with the host's atoms taken from or given to the perfect crystal.", "known_errors": "In random cases without a gap, a second search, twice as hard and on another potential, changed the easiest direction's value by 0.03 eV on average (2% of the mean value), and by over 0.1 eV in 4 of 32, and the other direction's by 0.02 eV on average (1% of the mean value), and by over 0.1 eV in 3 of 32. In tests, mostly of metals' grain boundaries, a new search in a cell of about twice the area changed the easiest direction's value by 0.15 eV on average (8% of the mean value), and by over 0.1 eV in 7 of 12, and the other direction's by 0.13 eV on average (6% of the mean value), and by over 0.1 eV in 3 of 11. One ordered boundary or interface at 0 K isn't a real one, which is more disordered and has many routes.", "lab_check": "This sort missed its lab check, of activation energies in metals. Differences between guests in one metal were off by 0.41 eV, or 148% of their measured size. Differences between metals' self-diffusion were off by 0.50 eV, or 54% of their measured size. Most guests' measurements are of the triple product, which includes segregation, and were compared with the route's top over the guest in the perfect crystal. The median of three of our higher-energy boundaries stood for a polycrystal. Each was taken in its easiest direction, though a real polycrystal needs the harder ones too.", "clean_boundary": {"method": "r²SCAN", "crystal": "bcc", "sigma": 3, "disorientation_deg": 60.0, "energy_J_m2": 2.026, "excess_volume_A": 0.26, "work_of_separation_J_m2": 4.41, "roomiest_hole_radius_A": 2.1, "roomiest_hole_radius_in_the_bulk_A": 1.76, "repeat_in_coincidence_cells": 1, "found_by": "A search of 2,861 trials on interatomic potentials, ranked by the learned PET-MAD, varied the grains' slide, the boundary's number of atoms and its repeat, at the crystal's composition. r²SCAN relaxed the lowest candidates, and this is the lowest of those that ended soundly, or the simplest that ties with it. Another form lies within 3% of its energy."}, "in_the_perfect_crystal": [{"defect": "Ni on a site", "searched": {"PET-MAD": {"starts": 5, "forms": 1}, "r²SCAN": {"forms": 1}}, "forms": [{"form": "A", "Ni": {"neighbours_A": {"Mo": [2.73, 2.73, 2.73, 2.74, 2.74, 2.74, 2.74, 2.74, 3.09, 3.09, 3.1, 3.1, 3.1, 3.1]}, "next_atom_beyond_those_A": 4.44, "Voronoi_volume_A3": 15.5, "from_the_nearest_Mo_site_A": 0.01, "Bader_charge_e": -0.45, "moment_muB": -0.0}, "over_the_lowest_form_eV": {"r²SCAN": 0.0}}], "lowest_form_over_the_lowest_state_of_Ni_here_eV": {"r²SCAN": 0.0, "PBEsol": 0.0, "RPBE": 0.0}}, {"defect": "Ni in place of Mo, with one Mo vacancy", "searched": {"PET-MAD": {"starts": 25, "forms": 6, "paths": 13}, "r²SCAN": {"forms": 5, "paths": 2}}, "forms": [{"form": "A", "Ni": {"neighbours_A": {"Mo": [2.71, 2.71, 2.72, 2.72, 2.73, 2.73, 2.73, 3.08, 3.08, 3.08, 3.1, 3.1, 3.1]}, "next_atom_beyond_those_A": 4.43, "Voronoi_volume_A3": 16.8, "from_the_nearest_Mo_site_A": 0.01, "Bader_charge_e": -0.47, "moment_muB": -0.0}, "emptiest_Mo_site_before_it_was_emptied": {"neighbours_A": {"Mo": [2.73, 2.73, 2.73, 2.73, 2.73, 2.73, 2.73, 2.73, 3.15, 3.15, 3.15, 3.15, 3.15, 3.15]}, "next_atom_beyond_those_A": 4.46, "Voronoi_volume_A3": 15.6}, "nearest_atom_to_that_site_now_A": 2.66, "Ni_to_that_A": 2.73, "over_the_lowest_form_eV": {"r²SCAN": 0.0}}, {"form": "B", "Ni": {"neighbours_A": {"Mo": [2.7, 2.71, 2.71, 2.71, 2.74, 2.74, 2.74, 2.74, 3.08, 3.09, 3.09, 3.09, 3.12]}, "next_atom_beyond_those_A": 4.41, "Voronoi_volume_A3": 15.7, "from_the_nearest_Mo_site_A": 0.01, "Bader_charge_e": -0.54, "moment_muB": -0.0}, "emptiest_Mo_site_before_it_was_emptied": {"neighbours_A": {"Mo": [2.73, 2.73, 2.73, 2.73, 2.73, 2.73, 2.73, 2.73, 3.15, 3.15, 3.15, 3.15, 3.15, 3.15]}, "next_atom_beyond_those_A": 4.46, "Voronoi_volume_A3": 15.6}, "nearest_atom_to_that_site_now_A": 2.7, "Ni_to_that_A": 3.14, "over_the_lowest_form_eV": {"r²SCAN": 0.31}}], "lowest_form_over_the_lowest_state_of_Ni_here_eV": {"r²SCAN": 2.83, "PBEsol": 2.77, "RPBE": 2.55}, "main_hops": [{"hop": 1, "between_forms": ["A", "A"], "atoms_that_move_A": [["Ni", 2.74]], "Ni_at_the_top": {"neighbours_A": {"Mo": [2.62, 2.62, 2.62, 2.62, 2.62, 2.62]}, "next_atom_beyond_those_A": 3.37, "Voronoi_volume_A3": 18.7, "Bader_charge_e": -0.35, "moment_muB": 0.17}, "top_over_its_two_ends_eV": {"r²SCAN": [0.74, 0.74]}, "top_over_the_lowest_form_eV": {"r²SCAN": 0.74}}, {"hop": 2, "between_forms": ["A", "B"], "atoms_that_move_A": [["Mo", 2.63]], "Mo_at_the_top": {"neighbours_A": {"Mo": [2.58, 2.59, 2.73, 2.73, 2.75], "Ni": [2.61]}, "next_atom_beyond_those_A": 3.11, "Voronoi_volume_A3": 19.0, "Bader_charge_e": 0.18, "moment_muB": 0.0}, "top_over_its_two_ends_eV": {"r²SCAN": [1.22, 0.91]}, "top_over_the_lowest_form_eV": {"r²SCAN": 1.22}}], "lowest_route_in_any_direction": {"hops_in_a_repeat": 5, "repeat_A": 2.74, "highest_hop": 2, "migration_barrier_eV": {"r²SCAN": 1.22, "PBEsol": 1.09, "RPBE": 1.08}}}, {"defect": "Ni as an interstitial, or on a site beside an interstitial Mo atom", "searched": {"PET-MAD": {"starts": 62, "forms": 6, "paths": 277}, "r²SCAN": {"forms": 1, "paths": 1, "further_tops_looked_at": 6}}, "forms": [{"form": "A", "Ni": {"neighbours_A": {"Mo": [2.18, 2.18, 2.18, 2.18]}, "next_atom_beyond_those_A": 2.81, "Voronoi_volume_A3": 12.2, "from_the_nearest_Mo_site_A": 1.75, "Bader_charge_e": -0.78, "moment_muB": 0.0}, "over_the_lowest_form_eV": {"r²SCAN": 0.0}}], "lowest_form_over_the_lowest_state_of_Ni_here_eV": {"r²SCAN": 4.49, "PBEsol": 4.59, "RPBE": 4.41}, "main_hops": [{"hop": 1, "between_forms": ["A", "A"], "atoms_that_move_A": [["Ni", 2.21]], "Ni_at_the_top": {"neighbours_A": {"Mo": [2.11, 2.17, 2.19, 2.45, 2.48]}, "next_atom_beyond_those_A": 3.02, "Voronoi_volume_A3": 12.6, "Bader_charge_e": -0.74, "moment_muB": 0.0}, "top_over_its_two_ends_eV": {"r²SCAN": [0.07, 0.07]}, "top_over_the_lowest_form_eV": {"r²SCAN": 0.07}}], "lowest_route_in_any_direction": {"hops_in_a_repeat": 2, "repeat_A": 3.15, "highest_hop": 1, "migration_barrier_eV": {"r²SCAN": 0.07, "PBEsol": 0.06, "RPBE": 0.05}}}], "at_the_boundary": [{"defect": "Ni on a site", "searched": {"PET-MAD": {"starts": 25, "forms": 9}, "r²SCAN": {"forms": 2}}, "forms": [{"form": "A", "Ni": {"height_A": 1.4, "neighbours_A": {"Mo": [2.4, 2.42, 2.56, 2.57, 2.58, 2.81, 2.86, 2.87, 2.9, 2.92, 3.02]}, "next_atom_beyond_those_A": 4.06, "Voronoi_volume_A3": 14.2, "from_the_nearest_Mo_site_A": 0.2, "Bader_charge_e": -0.77, "moment_muB": 0.0}, "over_the_lowest_form_eV": {"r²SCAN": 0.0}}], "lowest_form_over_the_lowest_state_of_Ni_here_eV": {"r²SCAN": 0.0, "PBEsol": 0.0, "RPBE": 0.0}}, {"defect": "Ni in place of Mo, with one Mo vacancy", "not_calculated": "The learned potential put this defect's forms, and any routes that it found, over 1 eV above another's."}, {"defect": "Ni as an interstitial, or on a site beside an interstitial Mo atom", "searched": {"PET-MAD": {"starts": 212, "forms": 89, "paths": 1110}, "r²SCAN": {"forms": 8, "paths": 7, "further_tops_looked_at": 3}}, "forms": [{"form": "A", "Ni": {"height_A": 2.71, "neighbours_A": {"Mo": [2.25, 2.26, 2.6, 2.6, 2.61, 2.79, 2.79, 2.83, 2.84, 2.89, 2.9]}, "next_atom_beyond_those_A": 3.83, "Voronoi_volume_A3": 13.2, "from_the_nearest_Mo_site_A": 0.81, "Bader_charge_e": -0.74, "moment_muB": 0.0}, "Mo_atom_farthest_off_a_site": {"height_A": 0.46, "neighbours_A": {"Ni": [2.25], "Mo": [2.53, 2.67, 2.67, 2.67, 2.74, 2.75, 2.76, 3.05, 3.05, 3.05]}, "next_atom_beyond_those_A": 3.38, "Voronoi_volume_A3": 14.3, "from_the_nearest_Mo_site_A": 1.47}, "Ni_to_that_A": 2.25, "host_atoms_well_off_their_sites": 4, "over_the_lowest_form_eV": {"r²SCAN": 0.0}}, {"form": "B", "Ni": {"height_A": 2.66, "neighbours_A": {"Mo": [2.62, 2.62, 2.63, 2.83, 2.9, 2.93, 2.96, 2.98, 2.99, 3.05, 3.06, 3.24, 3.29]}, "next_atom_beyond_those_A": 3.68, "Voronoi_volume_A3": 17.2, "from_the_nearest_Mo_site_A": 0.47, "Bader_charge_e": -0.43, "moment_muB": -0.0}, "Mo_atom_farthest_off_a_site": {"height_A": 0.42, "neighbours_A": {"Mo": [2.33, 2.52, 2.65, 2.67, 2.71, 2.72, 2.8, 2.87, 3.0]}, "next_atom_beyond_those_A": 3.03, "Voronoi_volume_A3": 14.6, "from_the_nearest_Mo_site_A": 1.52}, "Ni_to_that_A": 3.68, "host_atoms_well_off_their_sites": 5, "over_the_lowest_form_eV": {"r²SCAN": 1.91}}], "lowest_form_over_the_lowest_state_of_Ni_here_eV": {"r²SCAN": 0.0, "PBEsol": 0.06, "RPBE": 0.05}, "main_hops": [{"hop": 1, "between_forms": ["B", "A"], "atoms_that_move_A": [["Ni", 2.3], ["Mo", 2.29]], "Ni_at_the_top": {"height_A": 2.68, "neighbours_A": {"Mo": [2.45, 2.56, 2.57, 2.65, 2.71, 2.75, 2.77, 2.87, 2.98]}, "next_atom_beyond_those_A": 3.4, "Voronoi_volume_A3": 16.4, "Bader_charge_e": -0.51, "moment_muB": 0.0}, "top_over_its_two_ends_eV": {"r²SCAN": [0.16, 2.08]}, "top_over_the_lowest_form_eV": {"r²SCAN": 2.08}}, {"hop": 2, "between_forms": ["A", "B"], "atoms_that_move_A": [["Ni", 2.55], ["Mo", 2.29]], "Ni_at_the_top": {"height_A": 2.75, "neighbours_A": {"Mo": [2.45, 2.54, 2.59, 2.66, 2.71, 2.74, 2.79, 2.87, 2.97]}, "next_atom_beyond_those_A": 3.4, "Voronoi_volume_A3": 16.4, "Bader_charge_e": -0.51, "moment_muB": 0.0}, "top_over_its_two_ends_eV": {"r²SCAN": [2.09, 0.17]}, "top_over_the_lowest_form_eV": {"r²SCAN": 2.09}}], "lowest_route_along_[1-10]": {"hops_in_a_repeat": 2, "repeat_A": {"[1-10]": 2.23, "[11-2]": 3.86}, "highest_hop": 2, "migration_barrier_eV": {"r²SCAN": 2.09, "PBEsol": 2.07, "RPBE": 1.83}}, "lowest_route_along_[11-2]": {"hops_in_a_repeat": 2, "repeat_A": {"[1-10]": 2.23, "[11-2]": 3.86}, "highest_hop": 2, "migration_barrier_eV": {"r²SCAN": 2.09, "PBEsol": 2.07, "RPBE": 1.83}}}], "result": {"in the perfect crystal": {"carried_in_r²SCAN_by": "Ni in place of Mo, with one Mo vacancy", "activation_energy_eV": {"r²SCAN": 4.04, "PBEsol": 3.86, "RPBE": 3.63}}, "along [1-10]": {"carried_in_r²SCAN_by": "Ni as an interstitial, or on a site beside an interstitial Mo atom", "activation_energy_eV": {"r²SCAN": 2.09, "PBEsol": 2.12, "RPBE": 1.88}}, "along [11-2]": {"carried_in_r²SCAN_by": "Ni as an interstitial, or on a site beside an interstitial Mo atom", "activation_energy_eV": {"r²SCAN": 2.09, "PBEsol": 2.12, "RPBE": 1.88}}, "segregation_energy_eV_negative_if_bound": {"r²SCAN": -1.59, "PBEsol": -1.49, "RPBE": -1.35}, "easiest_top_over_the_lowest_state_in_the_perfect_crystal_eV": {"r²SCAN": 0.5, "PBEsol": 0.63, "RPBE": 0.54}, "easiest_direction_less_the_perfect_crystal_eV": {"r²SCAN": -1.96, "PBEsol": -1.74, "RPBE": -1.74}, "agreement": "The methods agree on the sign. In r²SCAN, PBEsol and RPBE the activation energy is lower along the boundary. They span 0.22 eV, or 11% of the largest.", "with_the_segregation_energy_counted": {"about": "That difference plus the segregation energy is the change in the activation energy of the flux of Ni, while it's dilute and in equilibrium with the perfect crystal. A strongly bound one soon fills its sites, and then gains less.", "easiest_direction_less_the_perfect_crystal_eV": {"r²SCAN": -3.54, "PBEsol": -3.23, "RPBE": -3.09}, "agreement": "The methods agree on the sign. In r²SCAN, PBEsol and RPBE that flux has a lower activation energy along the boundary. They span 0.45 eV, or 13% of the largest."}, "log10_rates": {"about": "The common logarithm of (kT/h) exp(−E/kT), per second, with that activation energy as E. The prefactor is assumed, and entropies and correlation are left out, so it may be off by a few powers of ten.", "at_100_C": {"easiest direction": {"r²SCAN": -15.3, "PBEsol": -15.7, "RPBE": -12.5, "spread": 3.2}, "perfect crystal": {"r²SCAN": -41.7, "PBEsol": -39.2, "RPBE": -36.1, "spread": 5.6}}, "at_400_C": {"easiest direction": {"r²SCAN": -2.5, "PBEsol": -2.7, "RPBE": -0.9, "spread": 1.8}, "perfect crystal": {"r²SCAN": -17.1, "PBEsol": -15.8, "RPBE": -14.0, "spread": 3.1}}}}, "structures": {"of": "Ni as an interstitial, or on a site beside an interstitial Mo atom, at the boundary, relaxed in r²SCAN", "cell_A": [[8.9117, 0.0, 0.0], [4.4559, 7.7178, 0.0], [0.0, 0.0, 27.8113]], "boundary_at_z_A": 13.91, "symbols": "Mo Mo Mo Mo Mo Mo Mo Mo Mo Mo Mo Mo Mo Mo Mo Mo Mo Mo Mo Mo Mo Mo Mo Mo Mo Mo Mo Mo Mo Mo Mo Mo Mo Mo Mo Mo Mo Mo Mo Mo Mo Mo Mo Mo Mo Mo Mo Mo Mo Mo Mo Mo Mo Mo Mo Mo Mo Mo Mo Mo Mo Mo Mo Mo Mo Mo Mo Mo Mo Mo Mo Mo Mo Mo Mo Mo Mo Mo Mo Mo Mo Mo Mo Mo Mo Mo Mo Mo Mo Mo Mo Mo Mo Mo Mo Mo Mo Mo Mo Mo Mo Mo Mo Mo Mo Mo Mo Mo Mo Mo Mo Mo Mo Mo Mo Mo Mo Mo Mo Mo Ni", "lowest_form_A": [[3.34, 1.93, 0.01], [1.06, 0.78, 1.22], [5.52, 3.34, 1.92], [5.62, 3.09, 25.91], [1.17, 0.51, 26.6], [5.57, 5.79, 0.01], [3.29, 4.64, 1.22], [7.74, 7.2, 1.92], [7.85, 6.95, 25.91], [3.4, 4.37, 26.6], [7.8, 1.93, 0.01], [5.51, 0.78, 1.22], [9.97, 3.34, 1.92], [10.08, 3.09, 25.91], [5.63, 0.51, 26.6], [10.03, 5.79, 0.01], [7.74, 4.64, 1.22], [12.2, 7.2, 1.92], [12.31, 6.95, 25.91], [7.85, 4.37, 26.6], [3.29, 2.06, 2.84], [1.07, 0.76, 3.77], [5.52, 3.34, 4.65], [3.29, 2.04, 5.56], [1.07, 0.75, 6.48], [5.53, 3.32, 7.37], [3.3, 2.03, 8.28], [1.08, 0.74, 9.18], [5.54, 3.31, 10.08], [3.3, 2.02, 10.99], [1.08, 0.73, 11.91], [5.56, 3.28, 12.78], [3.31, 2.0, 13.7], [5.53, 3.28, 15.37], [1.09, 0.71, 14.67], [3.35, 1.89, 16.63], [5.6, 3.14, 17.85], [1.16, 0.55, 18.58], [3.39, 1.82, 19.54], [5.64, 3.1, 20.46], [1.16, 0.54, 21.33], [3.39, 1.81, 22.26], [5.63, 3.09, 23.17], [1.17, 0.53, 24.05], [3.4, 1.8, 24.98], [5.52, 5.92, 2.84], [3.29, 4.62, 3.77], [7.75, 7.2, 4.65], [5.52, 5.9, 5.56], [3.3, 4.61, 6.47], [7.75, 7.18, 7.38], [5.53, 5.89, 8.28], [3.3, 4.6, 9.17], [7.76, 7.17, 10.08], [5.54, 5.88, 10.99], [3.31, 4.59, 11.84], [7.77, 7.15, 12.8], [5.55, 5.87, 13.7], [7.77, 7.14, 15.39], [3.31, 4.58, 14.37], [5.6, 5.79, 16.62], [7.84, 6.98, 17.85], [3.39, 4.4, 18.87], [5.63, 5.7, 19.54], [7.84, 6.98, 20.44], [3.39, 4.39, 21.4], [5.63, 5.68, 22.26], [7.85, 6.96, 23.16], [3.39, 4.39, 24.05], [5.63, 5.66, 24.98], [7.74, 2.06, 2.84], [5.52, 0.76, 3.77], [9.98, 3.34, 4.65], [7.75, 2.04, 5.56], [5.52, 0.75, 6.48], [9.98, 3.32, 7.37], [7.76, 2.03, 8.27], [5.53, 0.74, 9.18], [9.98, 3.31, 10.08], [7.76, 2.02, 10.99], [5.54, 0.73, 11.91], [9.97, 3.28, 12.78], [7.77, 2.0, 13.75], [10.02, 3.28, 15.38], [5.54, 0.71, 14.67], [7.81, 1.92, 16.62], [10.08, 3.14, 17.86], [5.61, 0.55, 18.58], [7.84, 1.84, 19.5], [10.05, 3.1, 20.46], [5.62, 0.54, 21.33], [7.85, 1.82, 22.26], [10.07, 3.09, 23.17], [5.62, 0.53, 24.05], [7.85, 1.8, 24.99], [9.97, 5.92, 2.84], [7.75, 4.62, 3.77], [12.2, 7.2, 4.65], [9.98, 5.9, 5.56], [7.75, 4.61, 6.48], [12.21, 7.18, 7.37], [9.98, 5.89, 8.28], [7.76, 4.6, 9.18], [12.22, 7.18, 10.08], [9.98, 5.88, 10.99], [7.76, 4.58, 11.92], [12.22, 7.18, 12.78], [9.99, 5.87, 13.7], [12.23, 7.12, 15.4], [7.77, 4.57, 14.68], [10.01, 5.8, 16.62], [12.3, 6.98, 17.88], [7.84, 4.42, 18.58], [10.06, 5.7, 19.54], [12.3, 7.0, 20.46], [7.85, 4.39, 21.33], [10.07, 5.68, 22.26], [12.31, 6.96, 23.17], [7.85, 4.39, 24.05], [10.08, 5.66, 24.98], [3.35, 4.48, 16.62]], "top_of_the_easiest_route_A": [[3.34, 1.93, 0.01], [1.06, 0.78, 1.22], [5.52, 3.34, 1.92], [5.62, 3.09, 25.91], [1.17, 0.51, 26.6], [5.57, 5.79, 0.01], [3.29, 4.64, 1.22], [7.74, 7.2, 1.92], [7.85, 6.95, 25.91], [3.4, 4.37, 26.6], [7.8, 1.93, 0.01], [5.51, 0.78, 1.22], [9.97, 3.34, 1.92], [10.08, 3.09, 25.91], [5.63, 0.51, 26.6], [10.03, 5.79, 0.01], [7.74, 4.64, 1.22], [12.2, 7.2, 1.92], [12.31, 6.95, 25.91], [7.85, 4.37, 26.6], [3.29, 2.06, 2.84], [1.06, 0.76, 3.77], [5.52, 3.34, 4.65], [3.29, 2.05, 5.56], [1.06, 0.75, 6.47], [5.52, 3.32, 7.37], [3.29, 2.03, 8.27], [1.07, 0.74, 9.18], [5.51, 3.3, 10.08], [3.29, 2.02, 10.98], [1.08, 0.74, 11.91], [5.5, 3.28, 12.77], [3.33, 2.04, 13.71], [5.57, 3.32, 15.38], [1.08, 0.71, 14.66], [3.42, 1.97, 16.62], [5.65, 3.16, 17.86], [1.17, 0.58, 18.6], [3.43, 1.86, 19.52], [5.59, 3.09, 20.46], [1.18, 0.55, 21.34], [3.4, 1.81, 22.27], [5.62, 3.09, 23.16], [1.17, 0.53, 24.05], [3.4, 1.8, 24.99], [5.51, 5.92, 2.84], [3.29, 4.62, 3.77], [7.74, 7.2, 4.65], [5.52, 5.9, 5.56], [3.29, 4.61, 6.47], [7.75, 7.18, 7.37], [5.52, 5.89, 8.28], [3.29, 4.61, 9.18], [7.75, 7.18, 10.08], [5.52, 5.88, 10.98], [3.28, 4.6, 11.91], [7.76, 7.17, 12.78], [5.5, 5.9, 13.69], [7.72, 7.24, 15.37], [3.33, 4.58, 14.66], [5.62, 5.77, 16.63], [7.8, 7.11, 17.9], [3.41, 4.42, 18.58], [5.6, 5.72, 19.56], [7.86, 6.98, 20.47], [3.38, 4.4, 21.33], [5.62, 5.67, 22.27], [7.85, 6.96, 23.17], [3.39, 4.39, 24.05], [5.63, 5.66, 24.98], [7.74, 2.06, 2.84], [5.52, 0.76, 3.77], [9.97, 3.34, 4.65], [7.75, 2.05, 5.56], [5.52, 0.75, 6.47], [9.98, 3.32, 7.37], [7.75, 2.03, 8.28], [5.52, 0.74, 9.18], [9.99, 3.31, 10.07], [7.75, 2.02, 10.98], [5.53, 0.71, 11.92], [10.0, 3.3, 12.77], [7.76, 1.99, 13.69], [10.06, 3.22, 15.34], [5.54, 0.73, 14.69], [7.83, 1.99, 16.62], [10.12, 3.09, 17.87], [5.64, 0.55, 18.54], [7.85, 1.81, 19.55], [10.1, 3.12, 20.46], [5.62, 0.52, 21.32], [7.85, 1.81, 22.26], [10.09, 3.09, 23.17], [5.63, 0.53, 24.05], [7.85, 1.8, 24.98], [9.97, 5.92, 2.84], [7.75, 4.62, 3.77], [12.2, 7.2, 4.65], [9.97, 5.9, 5.56], [7.75, 4.61, 6.47], [12.2, 7.18, 7.37], [9.98, 5.89, 8.28], [7.75, 4.6, 9.17], [12.21, 7.17, 10.08], [9.98, 5.88, 11.0], [7.76, 4.6, 11.83], [12.21, 7.16, 12.8], [9.99, 5.88, 13.81], [12.26, 7.19, 15.39], [7.7, 4.56, 14.36], [8.38, 4.89, 16.62], [12.38, 7.05, 17.86], [7.79, 4.37, 18.88], [10.08, 5.71, 19.44], [12.3, 6.98, 20.44], [7.86, 4.4, 21.41], [10.09, 5.68, 22.25], [12.31, 6.96, 23.16], [7.85, 4.39, 24.06], [10.09, 5.66, 24.98], [1.84, 5.52, 16.66]]}, "run_times": ["search for forms and paths on the learned potential PET-MAD, 23 runs (120 to 129 atoms): 2 to 3,895 s each on 8 vCPUs (AMD EPYC, Intel Xeon).", "search for forms and paths on the learned potential PET-MAD, 3 runs (119 to 129 atoms): 2 to 4,796 s each on 16 vCPUs (AMD EPYC, AMD EPYC 9755, Intel Xeon).", "force constants on the learned potential PET-MAD, from which DFT's optimiser starts, 10 runs (120 to 121 atoms): 26 to 87 s each on 8 vCPUs (AMD EPYC, Intel Xeon).", "r²SCAN relaxations of forms, paths and saddles in the DFT code, 12 runs (120 to 121 atoms): 35 to 127 s each on one H100.", "r²SCAN single point, with a search for lower electronic states, in the DFT code, 12 runs (120 to 129 atoms): 25 to 56 s each on one H100.", "PBEsol stresses of the perfect crystal, for its lattice, in the DFT code (1 atoms): 5 s on 16 vCPUs (AMD EPYC).", "PBEsol single point, with a search for lower electronic states, in the DFT code, 10 runs (120 to 129 atoms): 22 to 35 s each on one H100.", "RPBE stresses of the perfect crystal, for its lattice, in the DFT code (1 atoms): 4 s on 16 vCPUs (AMD EPYC).", "RPBE single point, with a search for lower electronic states, in the DFT code, 10 runs (120 to 129 atoms): 18 to 27 s each on one H100.", "r²SCAN single point, with a search for lower electronic states, in the DFT code, 2 runs (120 to 128 atoms): 445 to 945 s each on 16 vCPUs (Intel Xeon, Intel Xeon 6975P-C).", "r²SCAN relaxations of forms, paths and saddles in the DFT code, 12 runs (127 to 129 atoms): 460 to 16,765 s each on 16 vCPUs (AMD EPYC, AMD EPYC 9755, Intel Xeon, Intel Xeon 6975P-C, Intel Xeon Platinum 8488C).", "r²SCAN relaxations of forms, paths and saddles in the DFT code, in which at least one calculation stopped for want of memory: 6,796 s on 16 vCPUs (Intel Xeon 6975P-C).", "r²SCAN relaxations of forms, paths and saddles in the DFT code (129 atoms): 4,226 s on 32 vCPUs (AMD EPYC 9755).", "PBEsol single point, with a search for lower electronic states, in the DFT code (128 atoms): 26 s on one H200.", "RPBE single point, with a search for lower electronic states, in the DFT code (128 atoms): 15 s on one H200."]}